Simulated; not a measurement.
{"formula": "Zr3VFe4", "space_group": "P4/mmm", "property": "orbital make-up of the electronic states", "method": {"name": "r²SCAN, with Löwdin's projections of the states", "program": "our DFT code", "known_error": "In our tests on 61 crystals, our DFT code and VASP agreed within 0.05 eV on a centre and 1 point on a share nine times in ten, but another choice of orbitals often changes a share by 10 to 60% of itself, and typically moves a centre by 0.1 eV, or by 0.3 for an early metal's d and 0.7 for a metal's p."}, "notes": ["Our DFT code projects the states on free atoms' orbitals, made orthogonal by Löwdin's method, and our own script averages over energy, so counts and shares are approximate.", "A shell's centre is the mean energy of the middle 80% of its filled states, over all its element's atoms, and its marks are the means around their 10% and 90% points. Its count includes its share of the bonds, so a formally empty shell has one too.", "Energies are from the Fermi level, and states are counted down to −12 eV, or −17 for Zr 4d and V 3d. A shell may have gaps between its marks, so its centre is a mean and needn't be a level. Weight in a distant band can pull a mark far out, and the centre too.", "Densities of states are of both spins, and are converged to about 5%, except beside narrow peaks and in dips. Those at the Fermi level are averaged over about 0.1 eV, so beside a steep edge they take in its tail.", "The rest of the states lies in shells that aren't named, such as most elements' outer s, or in no orbital, as between the atoms. Most metals' empty p shells aren't projected on, so their neighbours' counts and shares take in part of that weight.", "The remaining notes are on the crystal's structure and ground state.", "r²SCAN puts the magnetic metals Cr, Fe and Co too low in energy beside many of their compounds, so one that has been made can seem unstable, most of all where that element is among its competing phases.", "r²SCAN can give a metal moments that are too large, or that the real one lacks, and can choose the wrong order."], "caution": "The crystal's structure or ground state is in some doubt; see the notes after the results.", "structure": {"cell": {"a": 3.151, "c": 12.71}, "sites": [["Zr", "1a", 0, 0, 0], ["Zr", "2g", 0, 0, 0.2542], ["V", "1b", 0, 0, 0.5], ["Fe", "2h", 0.5, 0.5, 0.1293], ["Fe", "2h", 0.5, 0.5, 0.3923]], "relaxed_in": "r²SCAN", "starting_structure": "a guess, made by putting other elements into a known structure and scaling its cell"}, "values": {"filled_shells": {"Zr 4d": {"electrons_per_atom": 3.2, "centre_eV": -2.13, "lower_mark_eV": -3.9, "upper_mark_eV": -0.6}, "V 3d": {"electrons_per_atom": 3.9, "centre_eV": -2.13, "lower_mark_eV": -3.8, "upper_mark_eV": -0.7}, "Fe 3d": {"electrons_per_atom": 6.8, "centre_eV": -2.14, "lower_mark_eV": -3.6, "upper_mark_eV": -0.5}}, "states_at_the_fermi_level_per_eV_per_atom": 0.71, "mean_states_per_eV_per_atom_in_ranges_from_the_fermi_level": {"−1.5 to 0 eV": 1.16, "−0.3 to 0 eV": 0.89, "0 to 0.3 eV": 0.65, "0 to 1.5 eV": 0.95}, "shares_at_the_fermi_level_percent": {"Fe 3d": 49, "Zr 4d": 22, "V 3d": 9, "the rest": 20}, "states_at_the_fermi_level_per_eV_per_atom_of_its_element": {"Zr 4d": 0.41, "V 3d": 0.51, "Fe 3d": 0.7}}, "ground_state": {"method": "r²SCAN", "program": "our DFT code", "energy_above_hull_meV_per_atom": 142, "magnetic_order": "ferrimagnetic", "kind_of_order_is_decided_in_this_method": false}, "notes_on_the_results": {"notes": ["Within 1.5 eV of the Fermi level the density of states, per eV and atom and averaged over about 0.1 eV, is highest (1.47) at the lower end of that range. Within 1.5 eV of the Fermi level it is lowest (0.62) at +0.15 eV.", "The remaining notes are on the crystal's structure and ground state.", "The magnetic order is undecided, since the lowest states are too close to rank with confidence."]}, "run_times": {"this_property": ["Our DFT code, r²SCAN single point with density of states, 2 runs (8 atoms, 2,646-point k-mesh for the density of states, spin-polarised): 45 s (363 k-points) and 68 s (1,445 k-points) on 16 vCPUs (AMD EPYC)."]}}